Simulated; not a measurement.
{"material": "amorphous Y₀.₈Zr₀.₂O₀.₉₇N₀.₄₂ on GaN", "family": "amorphous insulators on GaN and silicon carbide", "design": {"channel": "GaN", "host": "Y", "guest": "Zr", "share": 0.2, "nitrogen": 0.3}, "what": "one cell of amorphous Y₀.₈Zr₀.₂O₀.₉₇N₀.₄₂", "formula": "Y33Zr8N17O40", "method": "Quenched from the melt with the learned potential PET-MAD, which also gave the vibrations, and relaxed with its cell in r²SCAN (our DFT code). The gap with vibrations is from one snapshot, so its difference from the gap at rest is noisy. A gap is at Γ. It passes over one filled level for every 20 anions, and up to as many empty ones that are spread over fewer than ten atoms. The optical permittivity is from r²SCAN in VASP.", "check_against_measurements": {"summary": "Barriers for holes were compared with 18 photoemission values from three groups, mostly of simple oxides on GaN. A change of insulator within one group's values was 0.63 eV off, against 1.03 eV for predicting no change, but among the metal oxides alone it was hardly better than predicting no change. Barriers for electrons failed the same check (1.6 eV off, no better than no change), and oxynitrides, the interface's own dipole and the other properties are unchecked.", "properties": {"barrier for holes": {"bar": "missed, with an error in a change of 0.63 eV, where 0.5 was allowed and predicting no change gives 1.03", "least_change_taken_as_resolved": "0.65 eV"}}, "failed": {"barrier for electrons": "an error in a change of 1.63 eV, against a bar of 0.50 and 1.60 for predicting no change"}}, "known_limit": "Against 12 measured cases on GaN and SiC, ten of this method's conduction edges were within about 0.8 eV, as often high as low. MgO's was about 3 eV too low, and that of an oxide of Al and Ti 1.5 eV too high. So a change in the barrier for electrons between insulators was no better than predicting none.", "caveats": ["By our own rule, a cell is partly crystallised if its cations' strongest Bragg peak is over half a perfect crystal's. Glassy ones have 0.15 to 0.4 of it, and some lie between.", "The hybrid's gaps of these glasses can miss those of real films by about 2 eV either way. Silica's is 9.9 eV against a measured 8.9 (Afanas'ev and Stesmans, 2000), and MgO's barriers on GaN are 2.3 eV for holes and 0.1 for electrons, against a measured 1.2 and 2.8 (Supardan and colleagues, 2019)."], "quench_ps": 13.8, "partly_crystallised": false, "density_g_cm3": 5.031, "optical_permittivity_zz": 4.791, "gap_ev": {"r2scan": 3.022, "hse06": 3.745, "dielectric_dependent_pbe0": 4.162, "dielectric_dependent_pbe0_with_vibrations": 3.993}, "cations": {"Y": {"anions_around": 5.788, "median_bond_angstrom": 2.301}, "Zr": {"anions_around": 5.625, "median_bond_angstrom": 2.164}}, "largest_force_left_ev_angstrom": 0.016, "structure_from_learned_potential": {"lattice_angstrom": [[11.472, 0.0, 0.0], [0.0, 11.472, 0.0], [0.0, 0.0, 11.472]], "sites_fractional": [["Y", 0.3877, 0.3164, 0.67], ["O", 0.787, 0.7921, 0.9055], ["N", 0.4935, 0.3497, 0.2846], ["Zr", 0.3755, 0.4367, 0.9396], ["Y", 0.7285, 0.9997, 0.2942], ["Y", 0.4653, 0.8481, 0.3909], ["Y", 0.9306, 0.3263, 0.7339], ["Y", 0.1228, 0.3051, 0.0072], ["O", 0.8257, 0.1283, 0.1766], ["N", 0.6715, 0.7324, 0.6996], ["N", 0.3393, 0.2768, 0.0226], ["Y", 0.1152, 0.8251, 0.6332], ["N", 0.3138, 0.9661, 0.9763], ["Zr", 0.914, 0.9143, 0.8218], ["N", 0.0235, 0.8737, 0.9577], ["Y", 0.9645, 0.5734, 0.5017], ["Y", 0.9616, 0.0771, 0.5456], ["O", 0.035, 0.996, 0.7173], ["Y", 0.8512, 0.4541, 0.0065], ["Zr", 0.5406, 0.6238, 0.6636], ["N", 0.565, 0.4457, 0.6171], ["O", 0.9467, 0.6137, 0.9381], ["Zr", 0.6106, 0.453, 0.1972], ["O", 0.7359, 0.2059, 0.4208], ["Zr", 0.3329, 0.3501, 0.1944], ["Y", 0.7257, 0.387, 0.5119], ["O", 0.8433, 0.967, 0.4386], ["O", 0.0356, 0.7008, 0.1775], ["Y", 0.7281, 0.1788, 0.0208], ["Y", 0.2685, 0.5791, 0.6482], ["Y", 0.6509, 0.9349, 0.8501], ["O", 0.7794, 0.9816, 0.6856], ["Zr", 0.8818, 0.7434, 0.0569], ["O", 0.8145, 0.0297, 0.9264], ["Y", 0.7449, 0.8375, 0.5515], ["Y", 0.1753, 0.0543, 0.3449], ["O", 0.7234, 0.4835, 0.3405], ["Y", 0.9596, 0.0228, 0.0828], ["O", 0.2662, 0.4434, 0.7937], ["N", 0.0893, 0.9581, 0.2121], ["Y", 0.1796, 0.8467, 0.0891], ["O", 0.5243, 0.613, 0.2802], ["O", 0.6482, 0.8246, 0.3705], ["O", 0.2768, 0.9033, 0.715], ["O", 0.5593, 0.9442, 0.541], ["Y", 0.6604, 0.1109, 0.598], ["Y", 0.4282, 0.1428, 0.9075], ["O", 0.1895, 0.694, 0.7755], ["O", 0.7885, 0.3068, 0.8958], ["N", 0.288, 0.5191, 0.2816], ["Zr", 0.3678, 0.6227, 0.1593], ["O", 0.7322, 0.3448, 0.1295], ["Y", 0.131, 0.5777, 0.9125], ["O", 0.02, 0.1726, 0.3811], ["Y", 0.4655, 0.9333, 0.0978], ["Y", 0.8339, 0.6389, 0.7653], ["N", 0.2689, 0.2305, 0.3106], ["N", 0.4882, 0.5171, 0.0643], ["O", 0.8615, 0.7124, 0.4266], ["O", 0.3075, 0.1541, 0.7521], ["N", 0.4466, 0.614, 0.8098], ["O", 0.4984, 0.3193, 0.8384], ["O", 0.065, 0.1343, 0.9633], ["O", 0.0252, 0.4055, 0.8832], ["O", 0.9867, 0.3724, 0.1306], ["Y", 0.6077, 0.6464, 0.9568], ["O", 0.2751, 0.6967, 0.0114], ["Y", 0.4311, 0.5006, 0.4155], ["Y", 0.3973, 0.0204, 0.6249], ["O", 0.4188, 0.6664, 0.5331], ["Y", 0.1757, 0.0369, 0.844], ["N", 0.7462, 0.2652, 0.6698], ["Y", 0.9768, 0.8424, 0.3255], ["O", 0.345, 0.9996, 0.4339], ["O", 0.713, 0.5206, 0.8628], ["O", 0.4744, 0.1906, 0.5518], ["Y", 0.1352, 0.3178, 0.4527], ["O", 0.9329, 0.7839, 0.6881], ["O", 0.5288, 0.821, 0.9562], ["Y", 0.8825, 0.2889, 0.284], ["O", 0.5388, 0.0571, 0.7577], ["N", 0.0052, 0.4339, 0.3738], ["O", 0.2937, 0.417, 0.5382], ["N", 0.8334, 0.8609, 0.1888], ["Zr", 0.6581, 0.3739, 0.7744], ["N", 0.861, 0.4855, 0.6394], ["N", 0.2268, 0.476, 0.059], ["Y", 0.7283, 0.6789, 0.2888], ["O", 0.0457, 0.2433, 0.6102], ["N", 0.7524, 0.6139, 0.102], ["Y", 0.4528, 0.1639, 0.365], ["O", 0.3687, 0.8029, 0.2116], ["O", 0.5312, 0.0135, 0.2669], ["Y", 0.0922, 0.5204, 0.2188], ["O", 0.0818, 0.9394, 0.4772], ["O", 0.5767, 0.0657, 0.0027], ["Y", 0.3494, 0.7869, 0.8587], ["O", 0.13, 0.6559, 0.542]]}, "structure_after_r2scan": {"lattice_angstrom": [[11.257, -0.189, -0.086], [-0.189, 11.76, 0.25], [-0.086, 0.25, 11.334]], "sites_fractional": [["Y", 0.3726, 0.3282, 0.6696], ["O", 0.7885, 0.781, 0.9057], ["N", 0.5063, 0.3667, 0.3066], ["Zr", 0.3895, 0.4379, 0.9319], ["Y", 0.7152, 0.0172, 0.313], ["Y", 0.4536, 0.8582, 0.4088], ["Y", 0.9472, 0.332, 0.7273], ["Y", 0.1344, 0.2955, 0.0197], ["O", 0.8304, 0.1279, 0.1869], ["N", 0.6826, 0.6931, 0.6812], ["N", 0.3576, 0.2799, 0.0296], ["Y", 0.111, 0.8332, 0.6308], ["N", 0.3185, 0.9637, 0.9817], ["Zr", 0.9078, 0.9152, 0.8269], ["N", 0.0239, 0.8743, 0.9648], ["Y", 0.9026, 0.5399, 0.4701], ["Y", 0.9678, 0.0866, 0.5506], ["O", 0.0311, 0.0016, 0.7229], ["Y", 0.86, 0.4455, 0.997], ["Zr", 0.5253, 0.6173, 0.6604], ["N", 0.5477, 0.4478, 0.6127], ["O", 0.962, 0.6082, 0.9434], ["Zr", 0.6301, 0.4696, 0.1933], ["O", 0.6553, 0.171, 0.4035], ["Zr", 0.351, 0.3588, 0.1943], ["Y", 0.6395, 0.3419, 0.4735], ["O", 0.8017, 0.0112, 0.4867], ["O", 0.047, 0.6981, 0.1812], ["Y", 0.7371, 0.1798, 0.0249], ["Y", 0.1668, 0.5625, 0.6069], ["Y", 0.6472, 0.9463, 0.8746], ["O", 0.7588, 0.9654, 0.7157], ["Zr", 0.8955, 0.7362, 0.06], ["O", 0.818, 0.0277, 0.9402], ["Y", 0.744, 0.8349, 0.5624], ["Y", 0.1673, 0.0609, 0.3438], ["O", 0.7595, 0.4461, 0.36], ["Y", 0.9573, 0.0095, 0.0987], ["O", 0.2674, 0.4415, 0.7883], ["N", 0.0999, 0.9446, 0.2213], ["Y", 0.1863, 0.8408, 0.0942], ["O", 0.5445, 0.6131, 0.275], ["O", 0.6433, 0.8427, 0.3802], ["O", 0.2703, 0.9088, 0.7234], ["O", 0.5431, 0.9443, 0.5596], ["Y", 0.6624, 0.0972, 0.6059], ["Y", 0.43, 0.1473, 0.9161], ["O", 0.1887, 0.6844, 0.7458], ["O", 0.7896, 0.2995, 0.8836], ["N", 0.2967, 0.5257, 0.2677], ["Zr", 0.3783, 0.6233, 0.141], ["O", 0.7373, 0.3455, 0.128], ["Y", 0.1417, 0.5597, 0.894], ["O", 0.0131, 0.1789, 0.3787], ["Y", 0.4675, 0.9256, 0.1039], ["Y", 0.8609, 0.6378, 0.761], ["N", 0.267, 0.2381, 0.3], ["N", 0.5023, 0.5132, 0.064], ["O", 0.846, 0.7145, 0.428], ["O", 0.3029, 0.1572, 0.7622], ["N", 0.457, 0.6131, 0.826], ["O", 0.5027, 0.3192, 0.8316], ["O", 0.0729, 0.129, 0.9814], ["O", 0.0288, 0.3911, 0.8932], ["O", 0.9947, 0.3707, 0.1321], ["Y", 0.6242, 0.6471, 0.9393], ["O", 0.266, 0.6959, 0.0018], ["Y", 0.4244, 0.5238, 0.414], ["Y", 0.3891, 0.0346, 0.6359], ["O", 0.4271, 0.6844, 0.5175], ["Y", 0.1729, 0.0333, 0.857], ["N", 0.7523, 0.2836, 0.6388], ["Y", 0.0077, 0.81, 0.3395], ["O", 0.3333, 0.0095, 0.4435], ["O", 0.7313, 0.511, 0.8494], ["O", 0.4701, 0.2029, 0.5553], ["Y", 0.1421, 0.3175, 0.4419], ["O", 0.9255, 0.8004, 0.6866], ["O", 0.5314, 0.8109, 0.9663], ["Y", 0.8861, 0.3039, 0.2781], ["O", 0.5389, 0.0636, 0.7684], ["N", 0.0209, 0.4408, 0.3685], ["O", 0.2804, 0.4307, 0.53], ["N", 0.8427, 0.8484, 0.1885], ["Zr", 0.6615, 0.3738, 0.7595], ["N", 0.9722, 0.5125, 0.6566], ["N", 0.2432, 0.4724, 0.0493], ["Y", 0.7201, 0.7151, 0.2801], ["O", 0.0602, 0.2459, 0.6103], ["N", 0.7613, 0.6031, 0.1118], ["Y", 0.4536, 0.1596, 0.3651], ["O", 0.3702, 0.7901, 0.2092], ["O", 0.5162, 0.0098, 0.2713], ["Y", 0.1028, 0.5219, 0.2078], ["O", 0.0653, 0.9489, 0.4771], ["O", 0.5821, 0.0658, 0.0136], ["Y", 0.3503, 0.7783, 0.8513], ["O", 0.1002, 0.6997, 0.4905]]}, "run_times": ["r²SCAN and HSE06 on the channel's crystal in our DFT code (4 atoms): 11 s on 16 vCPUs (Intel Xeon).", "melt, quench and vibrations of the glass with PET-MAD, 6 runs (98 atoms): 1,436 to 1,898 s each on 4 vCPUs (AMD EPYC).", "r²SCAN relaxation of the glass in our DFT code, 6 runs (98 atoms): 156 to 462 s each on 16 vCPUs (AMD EPYC, Intel Xeon).", "levels of the glass in our DFT code, once with HSE06 and twice with dielectric-dependent PBE0, 6 runs (98 atoms): 207 to 1,014 s each on 16 vCPUs (AMD EPYC).", "melt and quench of the insulator on the channel with PET-MAD, 10 runs (283 atoms): 673 to 2,018 s each on 16 vCPUs (AMD EPYC, Intel Xeon).", "r²SCAN relaxation of the stack in our DFT code, 10 runs (373 atoms): 338 to 889 s each on 16 vCPUs (AMD EPYC, Intel Xeon)."]}